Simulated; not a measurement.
{"formula": "NpHAt2", "space_group": "R3m", "property": "band gap", "method": {"name": "HSE06, without phonons or spin–orbit coupling", "program": "dft", "known_error": "We have no test on such magnets, and in our tests on four magnetic dioxides of actinides HSE06 missed the measured gap by 0.3 eV on average."}, "notes": ["Whether the gap is direct is judged in the zone of the magnetic cell, which is 4 times as large as the crystal's primitive cell and folds its bands.", "Spin–orbit coupling, which is left out, splits a partly filled f shell, and may change this gap markedly.", "The remaining notes are on the crystal's structure and ground state.", "Nearly all the compounds of At from which the hull is built are copies of like elements' compounds, so a missing competing phase is likelier than usual.", "Spin–orbit coupling, left out unless a result names it, is strong in At. In our r²SCAN tests it raised four astatides' formation energies by 0.2 eV per At atom, lowered KAtF₄'s by as much, and narrowed the astatides' gaps by up to 0.9 eV.", "A partly filled 5f shell has several states in r²SCAN, and a calculation can end in one that is up to 0.1 eV per atom above the lowest, with another gap and another ranking of the magnetic orders.", "The ground state's moments on neptunium are the spins alone, without the orbital moments that spin–orbit coupling brings. The real moments on neptunium, and their order, may be quite different, or they may vanish.", "r²SCAN puts the filled 5f levels of neptunium too high and the empty ones too low, so the real gap may be much wider than r²SCAN's.", "r²SCAN+rVV10 can choose the wrong magnetic order, or give one to a crystal that really has none."], "caution": "The crystal's structure or ground state is in some doubt; see the notes after the results.", "values": {"band_gap_eV": 2.82, "gap_type": "indirect, but nearly direct", "least_direct_gap_eV": 2.84, "band_gap_with_spin_orbit_eV": null}, "structure": {"cell": {"a": 4.15, "c": 24.022}, "sites": [["Np", "3a", 0, 0, 0], ["H", "3a", 0, 0, 0.3321], ["At", "3a", 0, 0, 0.5726], ["At", "3a", 0, 0, 0.7608]], "relaxed_in": "r²SCAN+rVV10", "starting_structure": "a guess, made by putting other elements into another crystal's structure, with its cell estimated from like compounds, by learned potentials and a fit to DFT's volumes"}, "ground_state": {"method": "r²SCAN+rVV10", "program": "dft", "energy_above_hull_meV_per_atom": 0, "band_gap_eV": 1.58, "band_gap_with_spin_orbit_eV": 1.36, "magnetic_order": "antiferromagnetic", "kind_of_order_is_decided_in_this_method": false}, "notes_on_the_results": {"notes": ["HSE06 with spin–orbit coupling isn't set up here for magnets. The change that the coupling makes in r²SCAN+rVV10 would leave a gap of 2.60 eV, but what it does to this partly filled shell there needn't hold in HSE06.", "The remaining notes are on the crystal's structure and ground state.", "The crystal's relaxation began in space group Cm with 4 atoms in the primitive cell, and ended within 0.03 Å of the higher symmetry of space group R3m.", "The ground state's band edges weren't searched for again with spin–orbit coupling, so its gap with that may be too wide.", "Its orders lie further apart than couplings of spins could put them, mostly by their fillings of the 5f orbitals, so the order is in doubt."]}, "run_times": {"this_property": ["HSE06 single point with band energies, 2 runs (16 atoms, 3×3×3 k-mesh, bands at 7 k-points, spin-polarised): 66 to 96 min each on 32 vCPUs (Intel Xeon).", "PBEsol+U single point, 2 runs (16 atoms, 8 k-points, spin-polarised): 33 s to 13 min each on 4 vCPUs (Intel Xeon).", "PBEsol+U search for the lowest filling of the orbitals (16 atoms, 8 k-points, spin-polarised, light settings): 16 min on 4 vCPUs (Intel Xeon).", "Together these used 89 vCPU-hours."]}}